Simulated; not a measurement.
{"formula": "La2Sn2O7", "space_group": "Fd-3m", "property": "dielectric response", "method": {"name": "r²SCAN perturbation theory, at 0 K", "program": "dft", "known_error": "In our tests against measurements, in r²SCAN, electronic permittivities of main-group and closed-shell compounds were typically 4% too high (65 crystals), and static ones under 20 were 4% off (85, mostly measured at room temperature)."}, "notes": ["The indices and the reflectance, at normal incidence, hold well below the gap and above the vibrations, and the polarisability is by Clausius and Mossotti's relation.", "Tensors have x along a and y in the plane of a and b, and a Born tensor is that of the atom at its site's listed position, with a row for each direction of the field. An element's sites are numbered in the structure's order.", "The listed frequencies are harmonic, at Γ and transverse, with each degenerate set given once. Stability away from Γ wasn't calculated.", "The values leave out spin–orbit coupling.", "The remaining notes are on the crystal's structure and ground state.", "The gap in r²SCAN is typically 20 to 30% too narrow, by our tests."], "values": {"static_permittivity": 16.7, "electronic_permittivity": 4.19, "ionic_permittivity": 12.5, "refractive_index": 2.05, "principal_refractive_indices": [2.047, 2.047, 2.047], "birefringence": 0.0, "reflectance_below_the_gap": 0.118, "electronic_polarisability_Å3_per_formula_unit": 19.0, "static_permittivity_tensor": [[16.7, 0, 0], [0, 16.7, 0], [0, 0, 16.7]], "electronic_permittivity_tensor": [[4.19, 0, 0], [0, 4.19, 0], [0, 0, 4.19]], "born_charges_e": [{"site": "La", "mean": 4.11, "tensor": [[4.11, 0.2, 0.2], [0.2, 4.11, 0.2], [0.2, 0.2, 4.11]]}, {"site": "Sn", "mean": 4.22, "tensor": [[4.22, -0.21, -0.21], [-0.21, 4.22, -0.21], [-0.21, -0.21, 4.22]]}, {"site": "O1", "mean": -2.8}, {"site": "O2", "mean": -2.31, "tensor": [[-2.23, 0, 0], [0, -2.35, -0.32], [0, -0.32, -2.35]]}], "infrared_active_frequencies_cm-1": [105, 146, 205, 318, 343, 376, 565], "permittivity_that_each_adds": [1.97, 1.08, 3.72, 0.58, 4.39, 0.2, 0.53], "other_optical_frequencies_cm-1": [68, 102, 156, 194, 236, 249, 270, 280, 292, 324, 374, 389, 450, 483, 490, 516, 634, 686], "highest_polar_longitudinal_frequency_cm-1": 649}, "structure": {"origin_choice": 2, "cell": {"a": 10.728}, "sites": [["La", "16c", 0, 0, 0], ["Sn", "16d", 0.5, 0.5, 0.5], ["O", "8a", 0.125, 0.125, 0.125], ["O", "48f", 0.4201, 0.125, 0.125]], "relaxed_in": "r²SCAN", "starting_structure": "a calculated one from the Materials Project"}, "ground_state": {"method": "r²SCAN", "program": "dft", "energy_above_hull_meV_per_atom": 0, "magnetic_order": "none"}, "notes_on_the_results": {"notes": ["Of the 12.5 that the ions add to the mean permittivity, 4.39 comes from the vibration at 343 cm⁻¹ (kinetic energy 79% O and 12% Sn), 3.72 from that at 205 cm⁻¹ (58% Sn and 34% O) and 1.97 from that at 105 cm⁻¹ (46% Sn and 44% La). The polar vibrations' mean frequency, weighted by what each adds and taken over inverse squares, is 186 cm⁻¹.", "The lowest optical vibration's kinetic energy is 98% La, and the highest one's 100% O.", "The structure's symmetry forbids piezoelectricity."]}, "run_times": {"this_property": ["r²SCAN DFPT Γ-point phonons, permittivity and Born charges with their ground state (22 atoms, 3×3×3 k-mesh, 4×4×4 k-mesh for the field's response in a reduced basis): 5.0 min on 16 vCPUs (AMD EPYC)."]}}